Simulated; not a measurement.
{"formula": "Eu(TeO3)Cl", "space_group": "Pnma", "property": "orbital make-up of the electronic states", "method": {"name": "r²SCAN, with Löwdin's projections of the states", "program": "our DFT code", "known_error": "In our tests on 61 crystals, our DFT code and VASP agreed within 0.05 eV on a centre and 1 point on a share nine times in ten, but another choice of orbitals often changes a share by 10 to 60% of itself, and typically moves a centre by 0.1 eV, or by 0.3 for an early metal's d and 0.7 for a metal's p."}, "notes": ["Our DFT code projects the states on free atoms' orbitals, made orthogonal by Löwdin's method, and our own script averages over energy, so counts and shares are approximate.", "A shell's centre is the mean energy of the middle 80% of its filled states, over all its element's atoms, and its marks are the means around their 10% and 90% points. Its count includes its share of the bonds, so a formally empty shell has one too.", "What a shell has below the lowest energy that is counted, as in the 2s bands of N, O and F, is left out, so its count can be short.", "Energies are from the valence-band top, and states are counted down to −12 eV, or −17 for Te 5s. A shell may have gaps between its marks, so its centre is a mean and needn't be a level. Weight in a distant band can pull a mark far out, and the centre too.", "The shares of the highest filled and the lowest empty state are means over any states that are degenerate with them. Those within 0.3 eV can differ, since a flatter band nearby can outweigh that state.", "The rest of the states lies in shells that aren't named, such as most elements' outer s, or in no orbital, as between the atoms. Most metals' empty p shells aren't projected on, so their neighbours' counts and shares take in part of that weight.", "The d shell of Eu is wide enough to take in part of the neighbours' states, so its weight in the filled states can be too high.", "These states are calculated without spin–orbit coupling, which would split Eu 4f and Te 5p.", "The remaining notes are on the crystal's structure and ground state.", "r²SCAN puts Eu's filled 4f levels too high, which narrows the gap of a compound of divalent Eu or closes it, and its volume can be 5% too small. It also binds trivalent Eu too weakly, by about 0.6 eV for each Eu atom beyond its usual error, in our test against measurement.", "Beside the open 4f shell of trivalent Ce, Eu or Yb, the gap in r²SCAN usually opens at the 4f levels, and was 4 to 8 times too narrow in our tests on five oxides.", "r²SCAN can choose the wrong magnetic order, or give one to a crystal that really has none."], "caution": "The crystal's structure or ground state is in some doubt; see the notes after the results.", "values": {"filled_shells": {"Eu 5d": {"electrons_per_atom": 1.2, "centre_eV": -2.61, "lower_mark_eV": -4.8, "upper_mark_eV": -1.1}, "Eu 4f": {"electrons_per_atom": 6.2, "centre_eV": -0.97, "lower_mark_eV": -1.8, "upper_mark_eV": -0.3}, "Te 5s": {"electrons_per_atom": 1.3, "centre_eV": -7.8, "lower_mark_eV": -9.3, "upper_mark_eV": -0.8}, "Te 5p": {"electrons_per_atom": 1.9, "centre_eV": -3.84, "lower_mark_eV": -4.7, "upper_mark_eV": -1.0}, "Cl 3p": {"electrons_per_atom": 5.5, "centre_eV": -1.48, "lower_mark_eV": -2.4, "upper_mark_eV": -0.7}, "O 2p": {"electrons_per_atom": 4.9, "centre_eV": -2.22, "lower_mark_eV": -4.8, "upper_mark_eV": -0.6}}, "shares_within_0.3_eV_of_the_valence_band_top_percent": {"Eu 4f": 43, "O 2p": 36, "Cl 3p": 10, "Te 5p": 4, "Te 5s": 4, "Eu 5d": 1, "the rest": 2}, "shares_within_0.3_eV_of_the_conduction_band_bottom_percent": {"Eu 4f": 85, "O 2p": 9, "Cl 3p": 3, "Te 5p": 1, "Eu 5d": 1, "the rest": 1}, "shares_of_the_highest_filled_state_percent": {"O 2p": 40, "Eu 4f": 30, "Cl 3p": 13, "Te 5s": 6, "Te 5p": 6, "Eu 5d": 1, "the rest": 3}, "shares_of_the_lowest_empty_state_percent": {"Eu 4f": 89, "O 2p": 5, "Cl 3p": 3, "Te 5p": 1, "Eu 5d": 1, "the rest": 1}, "other_spins_edge_below_the_valence_band_top_eV": 0.22, "other_spins_edge_above_the_conduction_band_bottom_eV": 3.82, "top_and_bottom_have_opposite_spins": false}, "structure": {"cell": {"a": 7.424, "b": 7.143, "c": 9.216}, "sites": [["Eu", "4c", 0.0992, 0.25, 0.0389], ["Te", "4c", 0.1873, 0.25, 0.6316], ["Cl", "4c", 0.4414, 0.25, 0.184], ["O", "4c", 0.2451, 0.25, 0.8272], ["O", "8d", 0.1463, 0.5688, 0.0679]], "relaxed_in": "r²SCAN", "starting_structure": "a guess, made by putting other elements into another crystal's structure, and relaxing or resizing it with learned potentials"}, "ground_state": {"method": "r²SCAN", "program": "our DFT code", "energy_above_hull_meV_per_atom": 0, "magnetic_order": "ferromagnetic", "kind_of_order_is_decided_in_this_method": false}, "notes_on_the_results": {"notes": ["The remaining notes are on the crystal's structure and ground state.", "Its Eu has a moment of about 6 μB, which marks it as trivalent, or nearly so. The real trivalent ion has no moment in its ground state, since its orbital moment, which is left out here, cancels its spin. r²SCAN also puts its one empty majority-spin 4f level at or just above the Fermi level, which closes any real gap or makes it far too narrow.", "The magnetic order is undecided, since an order that lay near or below parallel spins in rougher runs has no final run on this structure.", "A distortion to a lower symmetry strains the crystal by up to 0.5% and shifts atoms by up to 0.04 Å, which is averaged out in the structure that is given."]}, "run_times": {"this_property": ["Our DFT code, r²SCAN single point with density of states (48 atoms, 36 k-points, 200-point k-mesh for the density of states, spin-polarised): 17 min on 16 vCPUs (Intel Xeon)."]}}